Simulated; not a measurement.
{"property": "how strain changes a point defect's energies", "host": "C54 TiSi2", "formula": "TiSi2", "defect": "In on a site of Ti", "symbol": "In_Ti", "method": "Plane-wave PAW DFT, in a supercell of 96 sites with 4×4×4 k-points, Methfessel–Paxton smearing of 0.2 eV and the defect's own symmetry, at 0 K and without vibrations, dispersion or spin–orbit coupling. It started on that site and was rattled and relaxed, and no other site was searched. PBEsol relaxed the atoms to 0.005 eV/Å without strain, and to 0.01 at each strain of the series. r²SCAN and RPBE each moved the atoms again, without strain. Each method has its own lattice and elastic constants, and its cutoff's middle is 390 eV in PBEsol, 450 eV in r²SCAN and 390 eV in RPBE. Each relaxed cell was searched for lower electronic states of that symmetry. A strained one starts from the unstrained structure and magnetic order, so another form may come lower under strain. Dipoles come from the stress less the perfect supercell's, averaged over the defect's own symmetry.", "known_error": "On about 4×4×4 k-points the main method (PBEsol, or RPBE in Fe, Co and Ni) missed 63 measured volumes of solutes and vacancies in elemental metals by just over 25% of their mean size on average, with every clear sign right, which narrowly fails a mark that was set beforehand. It was worst in iron and for both vacancies that were checked, whose contractions came out about twice the measured ones. No compound was checked. The series' departures from straight lines depend on the k-mesh, and are unsure.", "definitions": "Strain and stress are positive in tension. The conventional cell's a lies along x and its b in the plane of x and y, and tensors are listed as xx, yy, zz, yz, xz and xy. The elastic dipole is minus the formation energy's slope in the strain, with the atoms' chemical potentials fixed. The relaxation volume is that energy's slope in the pressure, where 1 Å³ is 6.24 meV/GPa. It's the crystal's change of volume at a fixed number of sites. An atom's listed neighbours are only its nearest, and may leave out bonds that are over about a tenth longer. Under biaxial strain the crystal is a film on the named plane with a free face, and under uniaxial stress a bar along the named direction with free sides, both by linear elasticity.", "notes": ["In this host the slopes under biaxial strain or uniaxial stress may depend on the k-mesh. In three of eight repeats on a finer k-mesh in non-cubic metals, a single defect's slope under biaxial strain or uniaxial stress moved by 12 to 17%, while its volume held."], "host_crystal": {"space_group": "Fddd", "a_b_c_Å": {"PBEsol": [4.761, 8.179, 8.499], "r²SCAN": [4.779, 8.228, 8.52], "RPBE": [4.836, 8.321, 8.611]}, "volume_per_atom_Å3": {"PBEsol": 13.79, "r²SCAN": 13.96, "RPBE": 14.44}, "bulk_modulus_GPa": {"PBEsol": 151, "r²SCAN": 147, "RPBE": 133}, "elastic_constants_in_PBEsol_GPa": {"C11": 336, "C12": 31, "C13": 87, "C22": 338, "C23": 27, "C33": 428, "C44": 76, "C55": 111, "C66": 124}}, "structure_in_PBEsol": {"point_group_within_0.04_Å": "222", "in_words": "One In has 4 Si at 2.71 Å and 6 Si at 2.91 to 2.95 Å, and lies on a site of Ti, which in the perfect crystal has 10 neighbours at a mean 2.66 Å.", "nearest_atoms_Å": ["In 0.00 0.00 0.00", "Si -1.25 0.83 -2.25", "Si 1.25 0.83 2.25", "Si -1.25 -0.83 2.25", "Si 1.25 -0.83 -2.25", "Si -2.52 -1.44 -0.05", "Si 2.52 1.44 -0.05", "Si -2.52 1.44 0.05", "Si 2.52 -1.44 0.05", "Si 0.00 -2.95 0.00", "Si 0.00 2.95 0.00"]}, "Bader_charges_and_volumes_in_PBEsol": "In +0.25 e and 17.0 Å³; the perfect host's Si -0.54 e and 15.6 Å³; the perfect host's Ti +1.08 e and 10.2 Å³", "elastic_dipole_eV": {"PBEsol": [5.6, 9.2, 13.5, 0.0, 0.0, 0.0], "r²SCAN": [5.6, 10.9, 13.5, 0.0, 0.0, 0.0], "RPBE": [5.8, 10.2, 13.1, 0.0, 0.0, 0.0]}, "relaxation_volume_Å3": {"PBEsol": 9.6, "r²SCAN": 10.6, "RPBE": 11.3}, "slopes_of_the_formation_energy": {"meV_per_%_of_biaxial_strain": {"(0 0 1)": {"PBEsol": -113, "r²SCAN": -130, "RPBE": -125}}, "meV_per_%_of_strain_under_uniaxial_stress": {"[1 0 0]": {"PBEsol": -23, "r²SCAN": -24, "RPBE": -25}}}, "agreement_of_the_methods": "Each of the defect's volumes and slopes has 3 methods. Of the 3 that aren't close to zero, they agree on every sign, and their range is a median 13% of the largest size.", "series_in_PBEsol": {"hydrostatic_pressure": {"volume_change_%": [-1.5, 0.0, 1.5], "pressure_GPa": [2.35, 0.0, -2.19], "defect": {"change_in_formation_energy_meV": [136, 0, -137], "mean_distance_from_In_to_its_10_nearest_Si_Å": [2.816, 2.834, 2.852]}}, "biaxial_strain_on_(0 0 1)": {"strain_%": [-2.0, -1.0, 0.0, 1.0, 2.0], "stress_GPa": [-7.89, -3.73, 0.0, 3.33, 6.28], "volume_change_per_unit_strain": 1.73, "defect": {"change_in_formation_energy_meV": [176, 100, 0, -125, -270], "mean_distance_from_In_to_its_10_nearest_Si_Å": [2.789, 2.811, 2.834, 2.859, 2.885]}}, "uniaxial_stress_along_[1 0 0]": {"strain_%": [-1.0, 0.0, 1.0], "stress_GPa": [-3.27, 0.0, 3.06], "volume_change_per_unit_strain": 0.73, "defect": {"change_in_formation_energy_meV": [18, 0, -26], "mean_distance_from_In_to_its_10_nearest_Si_Å": [2.824, 2.834, 2.845]}}}, "run_times": ["PBEsol relaxation, in the DFT code (96 atoms): 13 s on 32 vCPUs (AMD EPYC).", "PBEsol relaxation and search for lower states of the perfect supercell, in the DFT code (96 atoms): 91 s on 32 vCPUs (AMD EPYC).", "PBEsol relaxation and search for lower states, in the DFT code (96 atoms): 224 s on 32 vCPUs (Intel Xeon).", "PBEsol relaxations and searches for lower states under strain of the perfect supercell, in the DFT code, 3 runs (96 atoms): 197 to 378 s each on 32 vCPUs (AMD EPYC).", "PBEsol relaxations and searches for lower states under strain, in the DFT code, 3 runs (96 atoms): 315 to 480 s each on 32 vCPUs (AMD EPYC, Intel Xeon).", "r²SCAN relaxation and search for lower states of the perfect supercell, in the DFT code (96 atoms): 160 s on 32 vCPUs (AMD EPYC).", "r²SCAN relaxation and search for lower states, in the DFT code (96 atoms): 385 s on 32 vCPUs (Intel Xeon).", "RPBE relaxation and search for lower states of the perfect supercell, in the DFT code (96 atoms): 89 s on 32 vCPUs (AMD EPYC).", "RPBE relaxation and search for lower states, in the DFT code (96 atoms): 179 s on 32 vCPUs (Intel Xeon)."]}